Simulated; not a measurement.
{"formula": "Cr2(SO4)3", "space_group": "R-3", "property": "formation and cohesive energy", "units": {"formation energy": "eV per atom", "cohesive energy": "eV per atom"}, "notes": ["The measured volume is a single paper's, mostly at room temperature, and other papers' can differ from it by 1 or 2%.", "These energies are for 0 K, without zero-point motion, and without spin–orbit coupling unless their method names it.", "The starting structure is a measured one from the Crystallography Open Database, with 34 atoms in the primitive cell.", "The ground states with a U are in r²SCAN+U (U = 1 eV on Cr) and PBE+U (U = 2.8 eV on Cr).", "Each ground state has the lowest of a few collinear magnetic orders, which needn't be the real crystal's.", "A method without structure_from relaxed the crystal itself. Its time sums all of its runs on this crystal, with any search of magnetic orders. A method with structure_from starts from that ground state, whose runs its time leaves out, and so does one with relaxed_again_from, which then relaxes the crystal by its own method. Runs on elements and free atoms, which many crystals share, are mostly left out too. Machines differ, so like runs' times can differ severalfold. K-points are counted before symmetry."], "caution": "Some of these results are doubtful; see the notes after them.", "calculated": {"learned potentials": [{"method": "PET-OMATPES (a learned potential that was trained on r²SCAN), at its own relaxed structure and not DFT's", "program": "UPET 0.3.1; MACE 0.3.16; ASE 3.30", "values": {"formation energy": -1.731}, "vCPU_hours": 0.7, "longest_run": "The learned potentials MACE-MPA-0, PET-MAD, PET-OMat and PET-OMATPES, relaxation in each (68 atoms): 2.1 min on 4 vCPUs (AMD EPYC)"}], "the local density approximation": [{"method": "LDA", "program": "our DFT code", "notes": ["Its PAW files were made for PBE, and in tests two programs' LDA formation energies typically differed by 0.01 eV per atom, and by 0.02 in oxides."], "values": {"formation energy": -1.8}, "volume_above_measured_percent": -3.4, "magnetic_order": "antiferromagnetic", "vCPU_hours": 1.7, "longest_run": "Our DFT code, LDA single point (34 atoms, 100 k-points, spin-polarised): 62 s on 16 vCPUs (Intel Xeon)"}], "GGAs": [{"method": "BLYP", "program": "our DFT code", "values": {"formation energy": -1.438}, "volume_above_measured_percent": 8.1, "magnetic_order": "antiferromagnetic", "vCPU_hours": 1.4, "longest_run": "Our DFT code, BLYP single point with band energies (34 atoms, 98 k-points, bands at 45 k-points, spin-polarised): 55 s on 16 vCPUs (Intel Xeon)"}, {"method": "PBE", "program": "VASP 6.6.1", "values": {"formation energy": -1.48}, "volume_above_measured_percent": 4.5, "magnetic_order": "antiferromagnetic"}, {"method": "PBE", "program": "our DFT code", "values": {"formation energy": -1.479}, "volume_above_measured_percent": 4.6, "magnetic_order": "antiferromagnetic", "vCPU_hours": 1.2, "longest_run": "Our DFT code, PBE single point with band energies (34 atoms, 98 k-points, bands at 44 k-points, spin-polarised): 54 s on 16 vCPUs (AMD EPYC)"}, {"method": "PBEsol", "program": "our DFT code", "values": {"formation energy": -1.58}, "volume_above_measured_percent": 0.6, "magnetic_order": "antiferromagnetic", "vCPU_hours": 1.5, "longest_run": "Our DFT code, PBEsol single point with band energies (34 atoms, 100 k-points, bands at 45 k-points, spin-polarised): 2.5 min on 16 vCPUs (AMD EPYC)"}, {"method": "PBEsol", "program": "VASP 6.6.1", "values": {"formation energy": -1.576}, "volume_above_measured_percent": 0.6, "magnetic_order": "antiferromagnetic"}, {"method": "revPBE", "program": "our DFT code", "values": {"formation energy": -1.33}, "volume_above_measured_percent": 7.9, "magnetic_order": "antiferromagnetic", "vCPU_hours": 1.4, "longest_run": "Our DFT code, revPBE single point with band energies (34 atoms, 98 k-points, bands at 44 k-points, spin-polarised): 81 s on 16 vCPUs (Intel Xeon)"}, {"method": "RPBE", "program": "our DFT code", "values": {"formation energy": -1.325}, "volume_above_measured_percent": 8.7, "magnetic_order": "antiferromagnetic", "vCPU_hours": 1.6, "longest_run": "Our DFT code, RPBE single point with band energies (34 atoms, 98 k-points, bands at 44 k-points, spin-polarised): 1.9 min on 16 vCPUs (Intel Xeon)"}], "GGAs with dispersion forces": [{"method": "BEEF-vdW", "program": "VASP 6.6.1", "values": {"formation energy": -1.466}, "volume_above_measured_percent": 4.5, "magnetic_order": "antiferromagnetic"}, {"method": "optB86b-vdW", "program": "VASP 6.6.1", "values": {"formation energy": -1.571}, "volume_above_measured_percent": 0.4, "magnetic_order": "antiferromagnetic"}, {"method": "optB88-vdW", "program": "VASP 6.6.1", "values": {"formation energy": -1.594}, "volume_above_measured_percent": 0.9, "magnetic_order": "antiferromagnetic"}, {"method": "PBE+D3", "program": "our DFT code", "caution": "Some of these results are doubtful; see the notes after them.", "values": {"formation energy": -1.524}, "volume_above_measured_percent": 4.4, "magnetic_order": "antiferromagnetic", "vCPU_hours": 1.9, "longest_run": "Our DFT code, PBE+D3 single point with band energies (34 atoms, 98 k-points, bands at 59 k-points, spin-polarised): 2.2 min on 16 vCPUs (Intel Xeon)"}, {"method": "rev-vdW-DF2", "program": "VASP 6.6.1", "values": {"formation energy": -1.555}, "volume_above_measured_percent": 0.8, "magnetic_order": "antiferromagnetic"}, {"method": "revPBE+D3", "program": "our DFT code", "caution": "Some of these results are doubtful; see the notes after them.", "values": {"formation energy": -1.432}, "volume_above_measured_percent": 3.9, "magnetic_order": "antiferromagnetic", "vCPU_hours": 1.6, "longest_run": "Our DFT code, revPBE+D3 single point with band energies (34 atoms, 98 k-points, bands at 45 k-points, spin-polarised): 89 s on 16 vCPUs (Intel Xeon)"}, {"method": "rVV10", "program": "VASP 6.6.1", "values": {"formation energy": -1.551}, "volume_above_measured_percent": 2.2, "magnetic_order": "antiferromagnetic"}, {"method": "vdW-DF-cx", "program": "VASP 6.6.1", "values": {"formation energy": -1.541}, "volume_above_measured_percent": 0.1, "magnetic_order": "antiferromagnetic"}, {"method": "vdW-DF2", "program": "VASP 6.6.1", "values": {"formation energy": -1.519}, "volume_above_measured_percent": 6.3, "magnetic_order": "antiferromagnetic"}, {"method": "vdW-DF3-opt2", "program": "VASP 6.6.1", "values": {"formation energy": -1.588}, "volume_above_measured_percent": 0.2, "magnetic_order": "antiferromagnetic"}, {"method": "BEEF-vdW, with its ensemble's spread", "program": "VASP 6.6.1", "relaxed_again_from": "r²SCAN+U", "magnetic_order_of_its_ground_state": "antiferromagnetic", "uncertainty_of_the_calculation": {"formation energy": 0.16}, "values": {"formation energy": -1.466}}], "meta-GGAs": [{"method": "LAK", "program": "VASP 6.6.1", "values": {"formation energy": -1.786}, "volume_above_measured_percent": 1.5, "magnetic_order": "antiferromagnetic"}, {"method": "MS2", "program": "VASP 6.6.1", "values": {"formation energy": -1.637}, "volume_above_measured_percent": 0.9, "magnetic_order": "antiferromagnetic"}, {"method": "revTPSS", "program": "VASP 6.6.1", "notes": ["In our tests this functional took one or more elements, which it isn't run on, to energies that seem too low by over 0.1 eV per atom. A compound could do the same."], "values": {"formation energy": -1.483}, "volume_above_measured_percent": 2.9, "magnetic_order": "antiferromagnetic"}, {"method": "r²SCAN", "program": "our DFT code", "values": {"formation energy": -1.728, "cohesive energy": 4.66}, "volume_above_measured_percent": 0.9, "magnetic_order": "antiferromagnetic", "vCPU_hours": 1.6, "longest_run": "Our DFT code, r²SCAN single point with band energies (34 atoms, 98 k-points, bands at 44 k-points, spin-polarised): 60 s on 16 vCPUs (Intel Xeon)"}, {"method": "r²SCAN", "program": "VASP 6.6.1", "values": {"formation energy": -1.728, "cohesive energy": 4.63}, "volume_above_measured_percent": 0.6, "magnetic_order": "antiferromagnetic"}, {"method": "r²SCAN", "program": "ABINIT 10.8.3", "notes": ["With this program's PAW files, the formation energies of some oxides, nitrides and fluorides lay 0.04 to 0.07 eV per atom from another program's in tests."], "values": {"formation energy": -1.705}, "volume_above_measured_percent": 0.9, "magnetic_order": "ferromagnetic, undecided"}, {"method": "r²SCAN+D3", "program": "our DFT code", "caution": "Some of these results are doubtful; see the notes after them.", "values": {"formation energy": -1.747}, "volume_above_measured_percent": 1.7, "magnetic_order": "antiferromagnetic", "vCPU_hours": 2.1, "longest_run": "Our DFT code, r²SCAN+D3 single point with band energies (34 atoms, 98 k-points, bands at 45 k-points, spin-polarised): 2.5 min on 16 vCPUs (Intel Xeon)"}, {"method": "r²SCAN+D4", "program": "our DFT code", "values": {"formation energy": -1.767}, "volume_above_measured_percent": -0.5, "magnetic_order": "antiferromagnetic", "vCPU_hours": 1.7, "longest_run": "Our DFT code, r²SCAN+D4 relaxation (34 atoms, 25 k-points, spin-polarised, 7 steps): 45 s on 16 vCPUs (AMD EPYC)"}, {"method": "r²SCAN+rVV10", "program": "our DFT code", "values": {"formation energy": -1.769, "cohesive energy": 4.76}, "volume_above_measured_percent": -0.9, "magnetic_order": "antiferromagnetic", "vCPU_hours": 1.7, "longest_run": "Our DFT code, r²SCAN+rVV10 single point with band energies (34 atoms, 100 k-points, bands at 45 k-points, spin-polarised): 41 s on 16 vCPUs (AMD EPYC)"}, {"method": "SCAN", "program": "VASP 6.6.1", "values": {"formation energy": -1.791}, "volume_above_measured_percent": 0.0, "magnetic_order": "antiferromagnetic"}], "functionals with a Hubbard U": [{"method": "PBE+U", "program": "our DFT code", "is_fitted_to_such_measurements": true, "notes": ["The reference energies of O₂, F₂, Cl₂ and each metal with a U, and most values of U, were fitted to measured formation enthalpies, which may have included this crystal's."], "values": {"formation energy": -1.88}, "volume_above_measured_percent": 5.2, "magnetic_order": "antiferromagnetic", "vCPU_hours": 2.3, "longest_run": "Our DFT code, PBE+U single point with band energies (34 atoms, 98 k-points, bands at 59 k-points, spin-polarised): 2.2 min on 16 vCPUs (Intel Xeon)"}, {"method": "r²SCAN+U", "program": "our DFT code", "is_fitted_to_such_measurements": true, "notes": ["The reference energies of O₂, F₂, Cl₂ and each metal with a U, and most values of U, were fitted to measured formation enthalpies, which may have included this crystal's."], "values": {"formation energy": -1.794}, "volume_above_measured_percent": 1.1, "magnetic_order": "antiferromagnetic", "vCPU_hours": 1.9, "longest_run": "Our DFT code, r²SCAN+U single point with band energies (34 atoms, 98 k-points, bands at 59 k-points, spin-polarised): 65 s on 16 vCPUs (AMD EPYC)"}], "hybrid functionals": [{"method": "B3LYP", "program": "our DFT code", "values": {"formation energy": -1.669}, "volume_above_measured_percent": 4.9, "magnetic_order": "antiferromagnetic", "vCPU_hours": 7.7, "longest_run": "Our DFT code, B3LYP relaxation (34 atoms, 16 k-points, spin-polarised, 7 steps): 9.9 min on 16 vCPUs (AMD EPYC)"}, {"method": "HSE06", "program": "our DFT code", "values": {"formation energy": -1.69}, "volume_above_measured_percent": 2.2, "magnetic_order": "antiferromagnetic", "vCPU_hours": 6.0, "longest_run": "Our DFT code, HSE06 single point (34 atoms, 16 k-points, spin-polarised): 3.8 min on 16 vCPUs (Intel Xeon)"}, {"method": "HSE06+D3", "program": "our DFT code", "caution": "Some of these results are doubtful; see the notes after them.", "values": {"formation energy": -1.717}, "volume_above_measured_percent": -0.7, "magnetic_order": "antiferromagnetic", "vCPU_hours": 5.1, "longest_run": "Our DFT code, HSE06+D3 relaxation (34 atoms, 16 k-points, spin-polarised, 6 steps): 2.8 min on 16 vCPUs (AMD EPYC)"}, {"method": "HSEsol", "program": "our DFT code", "values": {"formation energy": -1.787}, "volume_above_measured_percent": -0.6, "magnetic_order": "antiferromagnetic", "vCPU_hours": 13, "longest_run": "Our DFT code, HSEsol relaxation (34 atoms, 16 k-points, spin-polarised, 8 steps): 20 min on 16 vCPUs (Intel Xeon)"}, {"method": "PBE0", "program": "our DFT code", "values": {"formation energy": -1.694}, "volume_above_measured_percent": 2.1, "magnetic_order": "antiferromagnetic", "vCPU_hours": 5.8, "longest_run": "Our DFT code, PBE0 single point with band energies (34 atoms, 16 k-points, bands at 2 k-points, spin-polarised): 3.8 min on 16 vCPUs (AMD EPYC)"}, {"method": "r²SCAN0", "program": "our DFT code", "values": {"formation energy": -1.836}, "volume_above_measured_percent": 0.0, "magnetic_order": "antiferromagnetic", "vCPU_hours": 7.1, "longest_run": "Our DFT code, r²SCAN0 relaxation (34 atoms, 16 k-points, spin-polarised, 6 steps): 7.5 min on 16 vCPUs (Intel Xeon)"}, {"method": "r²SCANh", "program": "our DFT code", "values": {"formation energy": -1.776}, "volume_above_measured_percent": 0.5, "magnetic_order": "antiferromagnetic", "vCPU_hours": 5.3, "longest_run": "Our DFT code, r²SCANh relaxation (34 atoms, 16 k-points, spin-polarised, 6 steps): 3.7 min on 16 vCPUs (AMD EPYC)"}]}, "without_a_value": [{"methods": ["AM05 in VASP"], "why": "It ran, and gave no value of this that we count. Its report says: Elemental S couldn't be calculated in AM05, so there is no formation energy."}, {"methods": ["r²SCAN-L in VASP"], "why": "Our set-up doesn't run it."}, {"methods": ["OFR2 in VASP"], "why": "Our set-up doesn't run it."}, {"methods": ["AFQMC on cohesion"], "why": "Our set-up doesn't run it: As it's set up here, AFQMC walks closed shells at one k-point, so it takes only an insulator without moments, and this crystal isn't one."}, {"methods": ["diffusion Monte Carlo on cohesion"], "why": "Our set-up doesn't run it: As it's set up here, diffusion Monte Carlo takes only an insulator without moments, and this crystal isn't one."}, {"methods": ["the RPA on formation and cohesion"], "why": "Our set-up doesn't run it: For the magnetic cell of this crystal, with 34 atoms in 422 Å³, one of the RPA's runs could outlast the 20 hours on 32 vCPUs that a run is given here. The time also goes by a cell's electrons and its symmetry, and is longer for a metal, a magnet or a narrow gap, which take a finer k-mesh here."}], "notes_on_the_results": {"notes_on_several_methods": [{"methods": ["PBE+D3", "revPBE+D3", "r²SCAN+D3", "HSE06+D3"], "note": "D3's coefficients change steeply with this crystal's size, which may have given it a false cell, energy, modulus or magnetic order."}]}}